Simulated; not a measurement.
{"subject": "A step of wet etching: the In–O bond of In(OH)₂(H₂O)–OZn(OH)(H₂O)₂, attacked in water by HF with H₃O⁺, with 3 further water molecules", "context": "The cluster is a free molecule that stands for one site of an oxide of In, Ga, Zn or Sn, such as IGZO or ITO, with no lattice to hold it. A metal starts with at most four neighbours here, fewer than it has in many solids, and so may react far more easily than its film. Its levels include its uptake of water, which is taken to be fast, so they aren't like for like with a nonmetal's. It can take up only the case's own few waters, which it shares with any second metal, so it may still have too few. The etchant is met in acidified HF. Clusters and etchants are crossed systematically, so this needn't be a workable etch, and one step's rate isn't a film's etch rate.", "cluster_smiles": "[OH][Zn](<-[OH2])(<-[OH2])[O:2][In:1]([OH])([OH])<-[OH2]", "etchant_smiles": "[FH:3].[OH3+]", "numbered_atoms": "1 is the centre, 2 leaves it, and 3 or an atom like it attacks. Protons on N, O, S and halogens are free to move, so the names are of the starting forms.", "total_charge": 1, "method": {"search": "A learned potential (OrbMol-v2), with a correction for the solvent that we fitted to DFT, searched at random for the complexes, intermediates and saddles, with protons passing directly or by way of the other molecules. It kept only paths on which the named etchant breaks the named bond, though a water may bind the centre too, and which leave the cluster's other bonds whole. So an attack by another of the molecules, on another bond or on a capping group may be faster. It also left out structures with a further bridge to a metal, which can be much lower. Most of that search ran on a quicker network that we taught to copy the potential, which then refined the lowest. A second search tried more of the waters on each metal, and other ways of sharing them and their protons, at the minima and saddles of the likelier paths, and a third did so again at those that then seemed to decide the barrier. DFT converged those that seemed clearly lower, and ωB97M-V chose among them. B3LYP-D4 binds each of a metal's ligands about 10 kJ/mol more weakly than ωB97M-V. That, and its liking for H₃O⁺, were then allowed for in choosing those forms, the paths and the side wells. All structures are closed shells, so no path by way of radicals, or of the solid's own electrons and holes, was searched.", "structures_and_vibrations": "B3LYP-D4 in PySCF, in a C-PCM continuum of water with SMD's radii (but at least 2 Å for metals), then converged the lowest candidates, followed each saddle downhill to both its ends by relaxations in short steps, and gave the vibrations, by differences of its forces. Its basis is def2-SVP on H to F, and def2-TZVP on heavier atoms without the main groups' f functions, with diffuse functions on N, chalcogens and halogens. Every structure, vibration and energy here is from DFT or beyond. ", "energies": "Final energies are single points by PySCF, in the def2-TZVPD basis with density fitting, in SMD's continuum of water at 25 °C, with SMD18's radii for Br and I and at least 2 Å for each metal. Elements past Kr have def2's scalar-relativistic core potentials, and there is no other relativity, no spin–orbit coupling and no counterpoise correction. The second continuum is C-PCM, with 1.2 times the van der Waals radii (1.32 Å for H, and at least 2.4 Å for metals) and no surface tensions. The values in a vacuum are on the same structures. There most ions with two or more negative charges don't bind their last electrons, which only the basis holds in. CCSD(T) is a composite estimate of its basis limit in a vacuum, with ωB97M-V's solvation energy added: Hartree–Fock in quadruple zeta, MP2's correlation extrapolated from triple and quadruple zeta (both by PySCF), and Psi4's DLPNO-CCSD(T) less its local MP2 in triple zeta, with its normal cut-offs, but for a tight one on pairs and looser ones on triples. The bases are jun-cc-pV(n+d)Z for H, B to F and Al to Cl, cc-pwCVnZ for the d block, and aug-cc-pwCVnZ less its highest diffuse shell for the heavier p block, with core potentials from Cu on. The d block's outer cores and the heavier p block's d shells are correlated, and other cores are frozen. On 14 small reactions of ours, the local approximation was 0.014 eV (0.6% of their mean size) from canonical CCSD(T) on average, and at most 0.04 eV (3%), and bound every complex a little too weakly.", "charges_and_bond_orders": "Charges, Wiberg's bond orders (both in intrinsic atomic orbitals) and frontier levels are ωB97M-V's in SMD. Atoms are numbered by their lines in that point's own structure, and angles are in degrees.", "free_energies": "A free energy adds to each method's energy the zero-point and thermal terms of a rigid rotor and harmonic oscillator, with Grimme's free-rotor entropy for soft modes, at 1 mol/L. Each state is the lowest arrangement that was found for it, with no symmetry number or entropy of conformers, so values are for one bond. Changes of conformer and of hydrogen bonds, the moves of protons away from an intermediate's centre or within the reactants' and products' complexes, and a metal's uptake of water are all taken to be fast.", "barriers_and_rates": "The barrier is the largest rise in free energy along the path, from the separate reactants, their complex, or any intermediate that is reached before that rise's top. B3LYP-D4, with estimated thermal terms, judges which minima off the path are so reached. But where such a minimum seemed deep enough to raise the barrier, and its way in lay within about 30 kJ/mol of that top, ωB97M-V at 25 °C settles it for all methods. Every method's barrier is along the path that is lowest by ωB97M-V, which needn't be its own lowest. Rates are Eyring's, with no tunnelling or recrossing. The continuum is that of pure water at 25 °C at every temperature, which is a rough stand-in for a hot or concentrated bath, and its own entropy is counted in the energy. Bringing molecules together costs a gas's entropy here, so a barrier from the separate reactants probably grows too fast with temperature, by roughly 15 kJ/mol in 100 K, and these rates give no reliable activation energy."}, "known_errors": "These calculations missed their check against measurements, in every method. On 31 measured rates of molecules in water, ωB97M-V's barriers are 13 kJ/mol (17%) off on average, which is over a hundredfold in rate. It orders 49 of 53 clearly different pairs of molecules' rates rightly, but its differences are about as far off as the measured ones are large. Against 19 etch rates of Si, Ge and their compounds, each taken as one site's barrier, it's 27 kJ/mol (30%) off, and orders only 16 of 21 clear pairs rightly, so it doesn't predict selectivities. Its 22 activation energies are 30 kJ/mol (51%) too low on average. No molecule tested an oxidation, fluoride's attack on Si, or any bond of Si or Ge but Si–O, and nothing tested HfO₂, ZrO₂, a low-k film or any III–V compound but AlN. For metals, ωB97M-V's barriers are 15 kJ/mol (29%) too low on average for eight exchanges on dissolved Al and Ga. Against nine etch rates of metals' oxides they are 44 (54%) too low, and order only 8 of 14 clear pairs rightly. In our own tests, three new searches in place of the one, with an earlier and less thorough way of following them up, moved 102 barriers by 4 kJ/mol (6%) on average, 13 of them by over 10, and by at most 26. Converging and vibrating the structures again in a triple-zeta basis on every atom moved 21 smaller cases' barriers by 1.2 kJ/mol (1.4%) on average, and by at most 4. The forces leave out the grid's response. Adding it, on a finer grid, moved 34 structures' free energies by 0.3 kJ/mol on average (0.4% of a typical barrier), and by at most 3.", "separate_reactants": {"about": "The zero of every level is the cluster alone at 1 mol/L, and the etchant together with its waters at 1 mol/L, each in the continuum. That leaves out the coming together of HF and H₃O⁺ from a dilute bath, whose free energy is +21 kJ/mol by ωB97M-V at 1 mol/L, from three waters round each. The cluster's form has OH(In) and OH(In)(Zn) in place of the named form's O(In)(Zn) and OH₂(In), since none was found that is clearly lower by ωB97M-V. Its metal has taken up no more water there, so the other levels include any that it then binds.", "cluster": {"centre": "In6", "centre's_charge": 1.64, "centre's_neighbours": [{"atoms": "In6–O5", "group": "OH(Zn), which leaves", "length_ang": 2.133, "bond_order": 0.43, "charge": -1.03, "hydrogen_bonds_accepted": 0}, {"atoms": "In6–O7", "group": "OH", "length_ang": 2.042, "bond_order": 0.64, "charge": -0.98, "hydrogen_bonds_accepted": 0, "angle_from_the_leaving_atom": 115}, {"atoms": "In6–O8", "group": "OH", "length_ang": 2.083, "bond_order": 0.52, "charge": -0.94, "hydrogen_bonds_accepted": 1, "angle_from_the_leaving_atom": 101}, {"atoms": "In6–O9", "group": "OH", "length_ang": 2.084, "bond_order": 0.51, "charge": -0.94, "hydrogen_bonds_accepted": 1, "angle_from_the_leaving_atom": 93}], "highest_filled_eV": -10.295, "lowest_empty_eV": 0.027}, "etchant_with_its_waters": {"molecules": "HF + H₃O⁺ + 3 H₂O", "highest_filled_eV": -12.274, "imaginary_modes_counted_as_real_per_cm": ["30i"]}}, "mechanism": "binding first: the metal takes a new group, beside its waters or in place of one, and the bond breaks afterwards", "lowest_path_found": [{"point": "the reactants' complex", "molecules": "InZnH₁₉O₁₁²⁺ + F⁻", "free_energy_at_25_C_kJ_per_mol": {"ωB97M-V": -114.1, "PBE0-D3(BJ)": -82.9, "r²SCAN-D4": -106.5, "LC-ωPBE-D3(BJ)": -95.2, "ωB97M-V in C-PCM": -134.5}, "energy_without_thermal_terms_by_ωB97M-V_kJ_per_mol": -185.5, "centre": "In6", "centre's_charge": 1.57, "centre's_neighbours": [{"atoms": "In6–O5", "group": "OH(Zn), which leaves", "length_ang": 2.122, "bond_order": 0.44, "charge": -1.01, "hydrogen_bonds_accepted": 0}, {"atoms": "In6–O7", "group": "OH", "length_ang": 2.075, "bond_order": 0.57, "charge": -1.01, "hydrogen_bonds_accepted": 0, "angle_from_the_leaving_atom": 172}, {"atoms": "In6–O8", "group": "OH₂", "length_ang": 2.343, "bond_order": 0.23, "charge": -0.72, "hydrogen_bonds_accepted": 0, "angle_from_the_leaving_atom": 84}, {"atoms": "In6–O11", "group": "OH₂", "length_ang": 2.366, "bond_order": 0.23, "charge": -0.72, "hydrogen_bonds_accepted": 0, "angle_from_the_leaving_atom": 85}, {"atoms": "In6–O13", "group": "OH₂", "length_ang": 2.262, "bond_order": 0.29, "charge": -0.76, "hydrogen_bonds_accepted": 0, "angle_from_the_leaving_atom": 89}, {"atoms": "In6–O14", "group": "OH", "length_ang": 2.131, "bond_order": 0.44, "charge": -0.92, "hydrogen_bonds_accepted": 2, "angle_from_the_leaving_atom": 90}]}, {"point": "saddle 1", "what": "Between the two ends of its descents, In6–F10 forms.", "unstable_mode_per_cm": "98i", "that_mode_mostly_changes": ["In6–F10"], "free_energy_at_25_C_kJ_per_mol": {"ωB97M-V": -91.2, "PBE0-D3(BJ)": -63.3, "r²SCAN-D4": -85.4, "LC-ωPBE-D3(BJ)": -71.5, "ωB97M-V in C-PCM": -108.1}, "energy_without_thermal_terms_by_ωB97M-V_kJ_per_mol": -173.3, "centre": "In6", "centre's_charge": 1.58, "centre's_neighbours": [{"atoms": "In6–O5", "group": "OH(Zn), which leaves", "length_ang": 2.108, "bond_order": 0.46, "charge": -1.0, "hydrogen_bonds_accepted": 0}, {"atoms": "In6–O4", "group": "OH₂", "length_ang": 2.277, "bond_order": 0.27, "charge": -0.74, "hydrogen_bonds_accepted": 0, "angle_from_the_leaving_atom": 142}, {"atoms": "In6–O7", "group": "OH", "length_ang": 2.068, "bond_order": 0.58, "charge": -1.0, "hydrogen_bonds_accepted": 0, "angle_from_the_leaving_atom": 114}, {"atoms": "In6–F10", "group": "F", "length_ang": 2.803, "bond_order": 0.1, "charge": -0.66, "hydrogen_bonds_accepted": 3, "angle_from_the_leaving_atom": 85}, {"atoms": "In6–O11", "group": "OH₂", "length_ang": 2.299, "bond_order": 0.27, "charge": -0.73, "hydrogen_bonds_accepted": 0, "angle_from_the_leaving_atom": 84}, {"atoms": "In6–O14", "group": "OH", "length_ang": 2.101, "bond_order": 0.49, "charge": -0.94, "hydrogen_bonds_accepted": 1, "angle_from_the_leaving_atom": 92}]}, {"point": "intermediate 1", "what": "an intermediate with the bond whole, and a new group other than water on the metal", "molecules": "InZnH₁₇O₁₀F⁺ + H₂O", "free_energy_at_25_C_kJ_per_mol": {"ωB97M-V": -127.0, "PBE0-D3(BJ)": -95.4, "r²SCAN-D4": -120.4, "LC-ωPBE-D3(BJ)": -107.0, "ωB97M-V in C-PCM": -158.3}, "energy_without_thermal_terms_by_ωB97M-V_kJ_per_mol": -199.4, "centre": "In6", "centre's_charge": 1.58, "centre's_neighbours": [{"atoms": "In6–O5", "group": "OH(Zn), which leaves", "length_ang": 2.146, "bond_order": 0.41, "charge": -1.02, "hydrogen_bonds_accepted": 0}, {"atoms": "In6–O8", "group": "OH₂", "length_ang": 2.338, "bond_order": 0.23, "charge": -0.72, "hydrogen_bonds_accepted": 0, "angle_from_the_leaving_atom": 85}, {"atoms": "In6–O9", "group": "OH", "length_ang": 2.125, "bond_order": 0.46, "charge": -0.94, "hydrogen_bonds_accepted": 1, "angle_from_the_leaving_atom": 89}, {"atoms": "In6–F10", "group": "F", "length_ang": 2.076, "bond_order": 0.43, "charge": -0.73, "hydrogen_bonds_accepted": 0, "angle_from_the_leaving_atom": 167}, {"atoms": "In6–O11", "group": "OH₂", "length_ang": 2.352, "bond_order": 0.24, "charge": -0.73, "hydrogen_bonds_accepted": 0, "angle_from_the_leaving_atom": 85}, {"atoms": "In6–O14", "group": "OH", "length_ang": 2.147, "bond_order": 0.41, "charge": -0.9, "hydrogen_bonds_accepted": 2, "angle_from_the_leaving_atom": 93}]}, {"point": "saddle 2", "what": "Between the two ends of its descents, In6–O5 breaks and H21 moves from O8 to O5.", "unstable_mode_per_cm": "980i", "that_mode_mostly_changes": ["O8–H21", "O5–H21"], "free_energy_at_25_C_kJ_per_mol": {"ωB97M-V": -78.9, "PBE0-D3(BJ)": -56.1, "r²SCAN-D4": -81.8, "LC-ωPBE-D3(BJ)": -63.1, "ωB97M-V in C-PCM": -104.6}, "energy_without_thermal_terms_by_ωB97M-V_kJ_per_mol": -151.7, "centre": "In6", "centre's_charge": 1.61, "centre's_neighbours": [{"atoms": "In6–O5", "group": "OH₂(Zn), which leaves", "length_ang": 2.543, "bond_order": 0.15, "charge": -0.89, "hydrogen_bonds_accepted": 0}, {"atoms": "In6–O8", "group": "OH", "length_ang": 2.199, "bond_order": 0.35, "charge": -0.87, "hydrogen_bonds_accepted": 1, "angle_from_the_leaving_atom": 59}, {"atoms": "In6–O9", "group": "OH", "length_ang": 2.116, "bond_order": 0.48, "charge": -0.94, "hydrogen_bonds_accepted": 1, "angle_from_the_leaving_atom": 90}, {"atoms": "In6–F10", "group": "F", "length_ang": 2.059, "bond_order": 0.46, "charge": -0.72, "hydrogen_bonds_accepted": 0, "angle_from_the_leaving_atom": 160}, {"atoms": "In6–O11", "group": "OH₂", "length_ang": 2.323, "bond_order": 0.25, "charge": -0.73, "hydrogen_bonds_accepted": 0, "angle_from_the_leaving_atom": 78}, {"atoms": "In6–O14", "group": "OH", "length_ang": 2.117, "bond_order": 0.44, "charge": -0.89, "hydrogen_bonds_accepted": 2, "angle_from_the_leaving_atom": 86}], "other_changing_bonds": [{"atoms": "O5–H21", "length_ang": 1.189, "bond_order": 0.43}, {"atoms": "O8–H21", "length_ang": 1.239, "bond_order": 0.4}]}, {"point": "the products' complex", "molecules": "InH₇O₅F⁻ + ZnH₁₂O₆²⁺", "free_energy_at_25_C_kJ_per_mol": {"ωB97M-V": -105.7, "PBE0-D3(BJ)": -75.3, "r²SCAN-D4": -99.5, "LC-ωPBE-D3(BJ)": -88.6, "ωB97M-V in C-PCM": -136.1}, "energy_without_thermal_terms_by_ωB97M-V_kJ_per_mol": -161.3, "centre": "In6", "centre's_charge": 1.58, "centre's_neighbours": [{"atoms": "In6–O5", "group": "OH₂(Zn), which leaves", "length_ang": 3.89, "bond_order": 0, "charge": -0.86, "hydrogen_bonds_accepted": 0}, {"atoms": "In6–O1", "group": "OH₂", "length_ang": 2.372, "bond_order": 0.22, "charge": -0.72, "hydrogen_bonds_accepted": 0}, {"atoms": "In6–O8", "group": "OH", "length_ang": 2.119, "bond_order": 0.45, "charge": -0.94, "hydrogen_bonds_accepted": 1}, {"atoms": "In6–O9", "group": "OH", "length_ang": 2.129, "bond_order": 0.45, "charge": -0.94, "hydrogen_bonds_accepted": 1}, {"atoms": "In6–F10", "group": "F", "length_ang": 2.088, "bond_order": 0.42, "charge": -0.74, "hydrogen_bonds_accepted": 0}, {"atoms": "In6–O11", "group": "OH₂", "length_ang": 2.368, "bond_order": 0.22, "charge": -0.72, "hydrogen_bonds_accepted": 0}, {"atoms": "In6–O14", "group": "OH", "length_ang": 2.13, "bond_order": 0.45, "charge": -0.94, "hydrogen_bonds_accepted": 1}]}], "barrier": {"at_25_C_kJ_per_mol": {"ωB97M-V": 48.1, "PBE0-D3(BJ)": 39.3, "r²SCAN-D4": 38.6, "LC-ωPBE-D3(BJ)": 43.9, "ωB97M-V in C-PCM": 53.7}, "range_over_the_methods_kJ_per_mol": 15.1, "that_range_as_percent_of_ωB97M-V's_barrier": 31, "by_ωB97M-V_it_runs": "from intermediate 1 to saddle 2", "its_parts_by_ωB97M-V_kJ_per_mol": {"energy_in_a_vacuum": 72.5, "the_continuum": -24.8, "zero_point_energy": -5.3, "thermal_enthalpy": -4.8, "minus_T_times_entropy": 10.6}, "the_same_rise_by_the_structures'_B3LYP-D4_kJ_per_mol": 43.8}, "rates": [{"celsius": 25, "barrier_by_ωB97M-V_kJ_per_mol": 48.1, "log10_of_the_rate_per_second_with_1_mol_per_L_of_etchant_with_its_parts_together": {"ωB97M-V": 4.4, "PBE0-D3(BJ)": 5.9, "r²SCAN-D4": 6.0, "LC-ωPBE-D3(BJ)": 5.1, "ωB97M-V in C-PCM": 3.4}}, {"celsius": 80, "barrier_by_ωB97M-V_kJ_per_mol": 49.8, "log10_of_the_rate_per_second_with_1_mol_per_L_of_etchant_with_its_parts_together": {"ωB97M-V": 5.5, "PBE0-D3(BJ)": 6.8, "r²SCAN-D4": 6.9, "LC-ωPBE-D3(BJ)": 6.1, "ωB97M-V in C-PCM": 4.7}}], "another_path": {"mechanism": "binding first: the metal takes a new group, beside its waters or in place of one, and the bond breaks afterwards", "points": ["the reactants' complex", "saddle 1", "intermediate 1", {"point": "saddle 3", "what": "Between the two ends of its descents, H21 moves from O8 to O12 and H24 moves from O12 to O5.", "unstable_mode_per_cm": "761i", "that_mode_mostly_changes": ["O12–H21", "O8–H21"], "free_energy_at_25_C_kJ_per_mol": {"ωB97M-V": -84.2, "PBE0-D3(BJ)": -64.0, "r²SCAN-D4": -90.0, "LC-ωPBE-D3(BJ)": -70.7, "ωB97M-V in C-PCM": -108.5}, "energy_without_thermal_terms_by_ωB97M-V_kJ_per_mol": -147.4, "centre": "In6", "centre's_charge": 1.59, "centre's_neighbours": [{"atoms": "In6–O5", "group": "OH₂(Zn), which leaves", "length_ang": 2.376, "bond_order": 0.21, "charge": -0.78, "hydrogen_bonds_accepted": 0}, {"atoms": "In6–O8", "group": "OH₂", "length_ang": 2.197, "bond_order": 0.36, "charge": -0.82, "hydrogen_bonds_accepted": 0, "angle_from_the_leaving_atom": 81}, {"atoms": "In6–O9", "group": "OH", "length_ang": 2.111, "bond_order": 0.47, "charge": -0.94, "hydrogen_bonds_accepted": 1, "angle_from_the_leaving_atom": 81}, {"atoms": "In6–F10", "group": "F", "length_ang": 2.08, "bond_order": 0.43, "charge": -0.73, "hydrogen_bonds_accepted": 0, "angle_from_the_leaving_atom": 166}, {"atoms": "In6–O11", "group": "OH₂", "length_ang": 2.335, "bond_order": 0.23, "charge": -0.72, "hydrogen_bonds_accepted": 0, "angle_from_the_leaving_atom": 79}, {"atoms": "In6–O14", "group": "OH", "length_ang": 2.122, "bond_order": 0.46, "charge": -0.93, "hydrogen_bonds_accepted": 1, "angle_from_the_leaving_atom": 95}], "other_changing_bonds": [{"atoms": "O5–H24", "length_ang": 1.039, "bond_order": 0.63}, {"atoms": "O8–H21", "length_ang": 1.172, "bond_order": 0.46}, {"atoms": "O12–H21", "length_ang": 1.26, "bond_order": 0.39}, {"atoms": "O12–H24", "length_ang": 1.496, "bond_order": 0.21}]}, {"point": "intermediate 2", "what": "an intermediate with the bond whole, and a new group other than water on the metal", "molecules": "InZnH₁₅O₉F⁺ + 2 H₂O", "free_energy_at_25_C_kJ_per_mol": {"ωB97M-V": -93.1, "PBE0-D3(BJ)": -72.0, "r²SCAN-D4": -86.9, "LC-ωPBE-D3(BJ)": -77.8, "ωB97M-V in C-PCM": -112.4}, "energy_without_thermal_terms_by_ωB97M-V_kJ_per_mol": -173.0, "centre": "In6", "centre's_charge": 1.61, "centre's_neighbours": [{"atoms": "In6–O5", "group": "OH₂(Zn), which leaves", "length_ang": 2.447, "bond_order": 0.18, "charge": -0.77, "hydrogen_bonds_accepted": 0}, {"atoms": "In6–O8", "group": "OH", "length_ang": 2.081, "bond_order": 0.53, "charge": -0.95, "hydrogen_bonds_accepted": 1, "angle_from_the_leaving_atom": 82}, {"atoms": "In6–O9", "group": "OH", "length_ang": 2.1, "bond_order": 0.47, "charge": -0.89, "hydrogen_bonds_accepted": 2, "angle_from_the_leaving_atom": 78}, {"atoms": "In6–F10", "group": "F", "length_ang": 2.081, "bond_order": 0.43, "charge": -0.73, "hydrogen_bonds_accepted": 0, "angle_from_the_leaving_atom": 175}, {"atoms": "In6–O14", "group": "OH", "length_ang": 2.085, "bond_order": 0.51, "charge": -0.93, "hydrogen_bonds_accepted": 1, "angle_from_the_leaving_atom": 84}]}, {"point": "saddle 4", "what": "Between the two ends of its descents, In6–O5 breaks.", "unstable_mode_per_cm": "108i", "that_mode_mostly_changes": ["O5–In6"], "free_energy_at_25_C_kJ_per_mol": {"ωB97M-V": -77.1, "PBE0-D3(BJ)": -61.0, "r²SCAN-D4": -76.2, "LC-ωPBE-D3(BJ)": -65.3, "ωB97M-V in C-PCM": -99.5}, "energy_without_thermal_terms_by_ωB97M-V_kJ_per_mol": -156.3, "centre": "In6", "centre's_charge": 1.62, "centre's_neighbours": [{"atoms": "In6–O5", "group": "OH₂(Zn), which leaves", "length_ang": 3.147, "bond_order": 0.06, "charge": -0.82, "hydrogen_bonds_accepted": 0}, {"atoms": "In6–O8", "group": "OH", "length_ang": 2.073, "bond_order": 0.54, "charge": -0.93, "hydrogen_bonds_accepted": 1, "angle_from_the_leaving_atom": 78}, {"atoms": "In6–O9", "group": "OH", "length_ang": 2.096, "bond_order": 0.48, "charge": -0.89, "hydrogen_bonds_accepted": 2, "angle_from_the_leaving_atom": 70}, {"atoms": "In6–F10", "group": "F", "length_ang": 2.054, "bond_order": 0.46, "charge": -0.72, "hydrogen_bonds_accepted": 0, "angle_from_the_leaving_atom": 166}, {"atoms": "In6–O11", "group": "OH₂", "length_ang": 2.294, "bond_order": 0.27, "charge": -0.73, "hydrogen_bonds_accepted": 0, "angle_from_the_leaving_atom": 74}, {"atoms": "In6–O14", "group": "OH₂", "length_ang": 2.228, "bond_order": 0.32, "charge": -0.78, "hydrogen_bonds_accepted": 0, "angle_from_the_leaving_atom": 97}]}, "the products' complex"], "barrier_at_25_C_kJ_per_mol": {"ωB97M-V": 49.9, "PBE0-D3(BJ)": 34.5, "r²SCAN-D4": 44.2, "LC-ωPBE-D3(BJ)": 41.7, "ωB97M-V in C-PCM": 58.8}}, "net_reaction": {"about": "That bond's reaction with the neutral reagent, between separate molecules in the continuum with no explicit water, each at 1 mol/L but for water, which is pure. The form of [OH][Zn](<-[OH2])(<-[OH2])[O][In]([OH])([OH])<-[OH2] that is used has OH(In) and OH(In)(Zn) in place of the named form's O(In)(Zn) and OH₂(In), since none was found that is clearly lower by ωB97M-V. Against eight measured equilibria, ωB97M-V's net reactions are 28 kJ/mol (109%) too favourable for the four in which HF replaces a borate's OH, and 6 (47%) off on average for the rest. Against the NBS tables (Wagman et al., J. Phys. Chem. Ref. Data 11, Suppl. 2, 1982), ωB97M-V in SMD hydrates a lone HF 14 kJ/mol (43%) too weakly, and a water 4 kJ/mol (16%) too strongly, which by itself makes the side with HF too high.", "smiles": "F + [OH][Zn](<-[OH2])(<-[OH2])[O][In]([OH])([OH])<-[OH2] >> [OH][In]([OH])(<-[OH2])[F] + [OH][Zn]([OH])(<-[OH2])<-[OH2]", "free_energy_at_25_C_kJ_per_mol": {"ωB97M-V": 15.8, "PBE0-D3(BJ)": 24.1, "r²SCAN-D4": 21.6, "LC-ωPBE-D3(BJ)": 17.4, "CCSD(T)": 15.1, "ωB97M-V in C-PCM": 39.4}, "energy_without_thermal_terms_by_ωB97M-V_kJ_per_mol": 47.6}, "starts_in_the_search": 10867, "series": ["In(OH)₂(H₂O) bound to a metal through O, in which what changes is the group that leaves", "In(OH)₂(H₂O)–OZn(OH)(H₂O)₂ with each etchant"], "structures_ang": {"the separate cluster": ["O -0.963 1.696 3.061", "Zn -0.475 0.694 1.532", "O 1.407 -0.132 1.733", "O -1.546 -1.022 1.121", "O -0.326 1.356 -0.344", "In 0.447 -0.054 -1.745", "O 0.834 0.687 -3.608", "O 2.078 -0.802 -0.687", "O -1.106 -1.399 -1.400", "H -1.782 2.187 2.902", "H 1.758 -0.433 0.825", "H 1.451 -0.904 2.319", "H 0.118 2.216 -0.406", "H -2.498 -0.946 1.291", "H -0.008 0.839 -4.066", "H 2.913 -0.426 -1.006", "H -1.442 -1.255 0.132", "H -0.860 -2.301 -1.656"], "the reactants' complex": ["O -2.118 0.674 0.939", "Zn -1.231 -1.150 0.179", "O -1.406 -2.182 2.073", "O -0.240 -2.830 -0.724", "O 0.580 -0.385 0.704", "In 1.376 1.453 0.003", "O 2.353 3.227 -0.449", "O 0.939 2.211 2.176", "O -3.156 -2.043 -0.210", "F 0.771 -1.511 -2.675", "O 3.380 0.726 1.029", "O -1.354 -0.254 -1.782", "O 2.187 0.369 -1.809", "O -0.561 2.021 -0.679", "H -3.057 0.758 0.716", "H -0.843 -1.777 2.753", "H -2.298 -2.194 2.458", "H -1.639 1.363 0.384", "H 0.216 -2.437 -1.528", "H 3.226 0.261 1.868", "H 0.947 3.180 2.243", "H -0.610 2.944 -0.965", "H -3.792 -1.986 0.521", "H -0.591 -0.653 -2.274", "H 3.857 0.090 0.470", "H 1.261 -1.072 0.705", "H -3.601 -1.628 -0.968", "H 0.054 1.940 2.475", "H -1.088 0.686 -1.590", "H 3.296 3.142 -0.247", "H 1.621 -0.398 -2.175", "H -0.848 -3.504 -1.065", "H 2.371 0.960 -2.556"], "saddle 1": ["O 0.736 1.669 -3.331", "Zn 0.507 1.098 -1.252", "O -0.620 -0.552 -1.983", "O -1.983 -2.279 2.064", "O 0.551 0.732 0.751", "In -0.941 -0.265 1.857", "O -1.341 0.590 3.698", "O -1.358 2.120 -1.044", "O 1.682 2.906 -0.921", "F -0.716 -2.256 -0.104", "O 0.823 -1.512 2.643", "O 1.831 -2.209 0.228", "O 2.296 -0.089 -1.437", "O -2.465 0.467 0.609", "H 0.634 2.619 -3.505", "H -1.524 -0.294 -2.220", "H -0.715 -1.249 -1.267", "H 0.085 1.235 -3.907", "H -2.950 -2.200 2.004", "H 0.547 -2.298 3.142", "H -1.868 1.549 -0.372", "H -3.221 0.760 1.139", "H 1.445 3.669 -1.472", "H 2.275 -3.056 0.070", "H 1.346 -1.849 1.867", "H 1.438 0.475 1.041", "H 1.600 3.219 -0.005", "H -1.244 2.985 -0.622", "H 0.863 -2.352 0.018", "H -0.710 0.262 4.356", "H 2.210 -0.903 -0.876", "H -1.667 -2.584 1.168", "H 2.454 -0.407 -2.339"], "intermediate 1": ["O -0.811 0.826 -2.725", "Zn 0.397 1.244 0.914", "O -0.500 2.499 -0.599", "O -0.977 1.941 2.471", "O -0.902 -0.234 0.411", "In -0.192 -2.009 -0.564", "O 1.378 -0.072 2.278", "O -1.930 -3.079 0.576", "O 1.132 -2.340 1.065", "F 0.029 -3.850 -1.497", "O -1.947 -1.608 -2.077", "O 1.507 2.983 1.598", "O 2.037 0.907 -0.413", "O 1.015 -0.892 -1.944", "H -0.735 1.164 -3.630", "H -0.625 1.969 -1.431", "H 0.059 3.251 -0.849", "H -1.808 1.440 2.450", "H -1.240 2.871 2.381", "H 1.318 -0.999 1.845", "H -2.183 -2.600 1.383", "H -0.019 0.224 -2.577", "H 1.981 -2.691 0.758", "H 2.429 2.982 1.296", "H -1.796 -0.694 -2.418", "H -1.653 0.133 -0.075", "H -2.821 -1.595 -1.654", "H -1.704 -3.977 0.872", "H 1.556 3.066 2.564", "H 0.913 -0.144 3.125", "H 2.801 0.549 0.066", "H 1.538 -1.445 -2.542", "H 1.754 0.178 -1.061"], "saddle 2": ["O -0.927 0.768 -2.632", "Zn 0.306 1.165 0.978", "O -0.500 2.474 -0.536", "O -1.085 1.841 2.509", "O -1.084 -0.211 0.344", "In -0.076 -2.281 -0.736", "O 1.145 -0.272 2.280", "O -1.681 -2.468 0.755", "O 1.335 -2.409 0.835", "F 0.052 -4.152 -1.585", "O -1.861 -1.822 -2.150", "O 1.472 2.817 1.747", "O 1.938 0.798 -0.339", "O 0.975 -0.947 -1.999", "H -0.910 1.114 -3.537", "H -0.661 1.950 -1.364", "H 0.116 3.179 -0.787", "H -1.975 1.483 2.360", "H -1.203 2.803 2.560", "H 1.235 -1.142 1.747", "H -1.516 -1.240 0.754", "H -0.114 0.188 -2.536", "H 2.233 -2.449 0.472", "H 2.397 2.800 1.452", "H -1.789 -0.871 -2.405", "H -1.735 0.155 -0.273", "H -2.726 -1.920 -1.720", "H -1.346 -2.846 1.583", "H 1.516 2.860 2.716", "H 0.573 -0.478 3.034", "H 2.690 0.411 0.134", "H 1.542 -1.403 -2.638", "H 1.664 0.105 -1.024"], "the products' complex": ["O -1.727 -3.716 1.216", "Zn 0.700 1.900 0.278", "O 0.915 3.457 -1.239", "O 0.627 0.600 1.897", "O -1.200 1.448 -0.444", "In -0.519 -2.380 -0.327", "O 2.613 2.615 1.034", "O -2.012 -0.917 0.017", "O 0.723 -1.873 1.326", "F 0.478 -4.152 -0.803", "O -2.147 -3.346 -1.751", "O -0.223 3.432 1.527", "O 1.750 0.628 -0.993", "O 0.319 -1.255 -1.929", "H -1.139 -4.167 1.844", "H 0.128 4.014 -1.354", "H 1.101 3.095 -2.121", "H 0.672 -0.408 1.662", "H -0.169 0.718 2.437", "H 2.824 3.528 0.780", "H -1.530 0.486 -0.248", "H -2.232 -4.426 0.785", "H 1.638 -2.146 1.162", "H -1.054 3.776 1.160", "H -1.760 -3.868 -2.473", "H -1.272 1.565 -1.403", "H -2.699 -2.676 -2.186", "H -2.363 -0.988 0.917", "H 0.334 4.214 1.672", "H 2.674 2.598 2.002", "H 2.515 0.224 -0.556", "H 0.842 -1.827 -2.510", "H 1.193 -0.154 -1.379"], "saddle 3": ["O 0.606 1.877 -1.606", "Zn 1.144 1.265 0.319", "O 1.345 0.549 2.334", "O 2.328 -0.283 -0.397", "O -0.764 0.208 0.326", "In -1.165 -1.497 -1.280", "O 0.117 2.978 1.144", "O -1.469 -2.668 0.553", "O -1.066 0.170 -2.571", "F -1.991 -2.931 -2.540", "O -3.342 -0.801 -0.800", "O -0.624 -1.273 2.345", "O 2.911 2.461 0.487", "O 0.872 -2.063 -1.461", "H 1.363 1.961 -2.206", "H 0.702 -0.203 2.478", "H 2.225 0.191 2.525", "H 1.760 -1.041 -0.817", "H 2.850 -0.699 0.306", "H -0.318 2.796 1.993", "H -1.058 -2.081 1.481", "H -0.032 1.202 -2.043", "H -0.842 -0.114 -3.469", "H -0.820 -0.285 1.238", "H -3.896 -1.511 -0.434", "H -1.496 0.846 0.303", "H -3.814 -0.488 -1.589", "H -1.000 -3.515 0.502", "H -1.278 -1.188 3.054", "H -0.586 3.318 0.566", "H 2.750 3.419 0.498", "H 1.020 -2.916 -1.027", "H 3.568 2.316 -0.213"], "intermediate 2": ["O -1.809 -0.593 2.191", "Zn 0.870 1.230 0.499", "O -2.303 0.516 -2.364", "O -0.283 1.639 2.255", "O -0.798 0.057 -0.235", "In -0.388 -2.266 -0.883", "O 1.711 -0.439 1.477", "O -2.297 -2.056 -1.685", "O -0.074 -2.334 1.192", "F -0.049 -4.285 -1.257", "O 0.042 2.970 -0.462", "O 2.369 2.539 1.305", "O 1.962 0.808 -1.221", "O 1.117 -1.447 -2.071", "H -2.669 -0.914 2.500", "H -2.392 -0.479 -2.289", "H -1.805 0.670 -3.181", "H 0.273 1.746 3.042", "H -0.884 0.878 2.448", "H 2.531 -0.731 1.051", "H -1.445 -0.048 0.503", "H -1.248 -1.390 1.978", "H 0.127 -3.231 1.499", "H 2.777 3.128 0.650", "H -0.449 3.548 0.144", "H -1.306 0.431 -1.012", "H -0.592 2.740 -1.161", "H -2.493 -2.793 -2.283", "H 3.111 2.071 1.723", "H 1.083 -1.228 1.427", "H 1.661 -0.096 -1.601", "H 1.810 -2.100 -2.251", "H 1.841 1.458 -1.929"], "saddle 4": ["O 0.717 2.357 -0.476", "Zn 1.340 0.890 0.931", "O 1.929 2.415 2.216", "O 2.658 0.075 -0.252", "O -0.614 0.317 1.006", "In -0.658 -1.006 -1.849", "O 1.630 -0.490 2.591", "O -0.222 -2.626 -0.631", "O -0.970 1.061 -2.005", "F -1.176 -1.728 -3.701", "O -2.792 -1.193 -1.027", "O -0.395 -2.176 1.929", "O -2.806 1.371 -0.162", "O 1.516 -0.786 -2.285", "H 0.099 1.908 -1.136", "H 1.839 2.214 3.163", "H 1.483 3.267 2.081", "H 2.034 -0.420 -1.422", "H 3.123 -0.655 0.181", "H 1.001 -1.247 2.480", "H -0.332 -2.452 0.958", "H 1.457 2.704 -0.997", "H -1.007 1.321 -2.938", "H -0.840 -0.536 1.441", "H -3.052 -0.334 -0.613", "H -1.434 0.799 0.748", "H -2.866 -1.865 -0.329", "H 0.663 -2.956 -0.853", "H -0.925 -2.841 2.390", "H 2.517 -0.882 2.603", "H -2.230 1.490 -0.968", "H 1.684 -0.149 -2.998", "H -3.370 2.153 -0.077"]}, "run_times": ["search by a learned potential (OrbMol-v2) plus a model of solvation (33 atoms): 865 s on 32 vCPUs (Intel Xeon).", "convergence of saddles, with the descents to their ends, by B3LYP-D4 in C-PCM water, in PySCF, 8 runs (33 atoms): 748 to 1,450 s each on 16 vCPUs (AMD EPYC, Intel Xeon).", "relaxation of the lowest candidates by B3LYP-D4 in C-PCM water, in PySCF, 12 runs (33 atoms): 106 to 1,060 s each on 16 vCPUs (AMD EPYC, Intel Xeon).", "search by a learned potential (OrbMol-v2) plus a model of solvation, 8 runs (11 to 33 atoms): 84 to 1,836 s each on 16 vCPUs (AMD EPYC, Intel Xeon).", "vibrations by B3LYP-D4 in C-PCM water, in PySCF, 10 runs (33 atoms): 946 to 2,004 s each on 32 vCPUs (AMD EPYC, Intel Xeon).", "def2-TZVPD single points in PySCF, in four functionals in SMD water, and in ωB97M-V also in C-PCM and a vacuum, 19 runs (33 atoms): 1,046 to 2,062 s each on 8 vCPUs (AMD EPYC, Intel Xeon).", "relaxation of the lowest candidates by B3LYP-D4 in C-PCM water, in PySCF (18 atoms): 431 s on 8 vCPUs (AMD EPYC).", "vibrations by B3LYP-D4 in C-PCM water, in PySCF (18 atoms): 409 s on 16 vCPUs (AMD EPYC).", "relaxation of the lowest candidates by B3LYP-D4 in C-PCM water, in PySCF, 9 runs (2 to 15 atoms): 12 to 191 s each on 4 vCPUs (AMD EPYC, Intel Xeon).", "vibrations by B3LYP-D4 in C-PCM water, in PySCF, 4 runs (2 to 15 atoms): 7 to 311 s each on 4 vCPUs (AMD EPYC).", "search by a learned potential (OrbMol-v2) plus a model of solvation, 2 runs (2 to 9 atoms): 11 to 129 s each on 4 vCPUs (AMD EPYC).", "def2-TZVPD single points in PySCF, in four functionals in SMD water, and in ωB97M-V also in C-PCM and a vacuum, 5 runs (2 to 18 atoms): 11 to 536 s each on 4 vCPUs (AMD EPYC)."]}